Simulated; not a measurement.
{"material": "amorphous SiO₂/largely crystalline HfO₂ with an oxide layer of 50% Li and 50% Sr", "family": "dipole layers between amorphous silica and largely crystalline hafnia", "design": {"dopant": "Sr", "codopant": "Li", "share": 50}, "added_cations_1e14_per_cm2": {"Li": 3.63, "Sr": 3.63}, "method": "Learned potentials made this structure. NEP89 quenched the two films, and PET-MAD relaxed them, and then, with every mass set to 25 u, melted the middle of the stack at 5000 K, held it at 3200 K for 4.5 ps, cooled it to 1400 K in 9 ps and then to 100 K, and relaxed it. r²SCAN at 500 eV (PAW, Γ point, dipole correction) then relaxed it for up to 12 steps, towards 0.12 eV/Å. Atoms tagged 0 stayed where the potentials put them, and those tagged 2 moved as one body. The undoped stacks' and crystalline oxides' values were calculated beforehand in the DFT code, with the same PAW files. A threshold shift is the vacuum step of a blank, which is the same stack with a layer of HfO₂, less this stack's.", "check_against_measurements": "This method missed its check: for six elements, differences between mean shifts were 0.32 V off, where 0.25 was allowed and predicting no change gives 0.44. That supports a large change's direction, and not its size. The other quantities are unchecked. No measured shift was compared for Li. Measured with Sr alone, in other stacks: the most negative of five caps of unknown dose (Kirsch et al., Applied Physics Letters, 2008), whose shifts were 0.25 to 0.6 V in size (Sivasubramani et al., VLSI Symposium 2007).", "limits": "There is no silicon channel, gate metal or fixed charge, and the layer was put at the interface by hand. The potentials have no explicit long-range electrostatics. PET-MAD's energies favour large dipoles more than r²SCAN's do, so it probably exaggerates differences between layers. The slab's free faces can set its gap. The melt's height is fixed by an assumed volume for each oxide, which the added thickness mostly repeats.", "note": "This is one small glass. Its step scatters from glass to glass by 0.6 to 1.2 V, depending on the layer, so only the mean of many is a prediction. A state's shares are as the DFT code divides it among the atoms, and another division would give other shares.", "zero_of_the_shifts": "The blank only adds HfO₂ to HfO₂, which should shift nothing, yet its vacuum step lies 0.26 ± 0.05 V from that of the stack with no layer, for an unknown cause. So the zero of these shifts is unsure by about that much, and those from the blank were mostly more negative than the measured ones.", "threshold_shift_of_all_cells_V": {"mean": -0.884, "standard_error": 0.082, "cells": 128, "mean_from_the_stack_with_no_layer": -0.619}, "r2SCAN": {"vacuum_step_hafnia_less_silica_eV": -0.59, "slab_gap_eV": 4.192, "highest_filled_state_shares": {"O": 0.95, "Si": 0.04, "Hf": 0.0, "Sr": 0.01, "Li": 0.0}, "lowest_empty_state_shares": {"O": 0.41, "Si": 0.0, "Hf": 0.58, "Sr": 0.0, "Li": 0.0}, "threshold_shift_V": -0.207, "largest_force_left_eV_per_angstrom": 0.093, "dopants": {"Li": {"effective_coordination_number": 3.17, "oxygen_bond_angstrom": 1.921, "share_of_its_oxygens_on_Si": 0.75, "share_of_its_oxygens_on_Hf": 0.42}, "Sr": {"effective_coordination_number": 5.14, "oxygen_bond_angstrom": 2.485, "share_of_its_oxygens_on_Si": 0.75, "share_of_its_oxygens_on_Hf": 0.35}}, "Si_O_Si_bridges": 40, "oxygens_on_one_Si": 16, "O_O_bonds": 0}, "structure_from_the_learned_potentials": {"cell_angstrom": [10.5, 10.5, 28.0], "elements": "O Si O O Si O O O Si O O O Si Si O O Si O O Si Si Si O O O O O O O Si Si O O Si O Si Si O Si O O O O O O O Si O O Si O Si O Si O Si O O O Si O O O Si O O Si Si O O O O O O Hf O O Hf O Hf O Hf O O Hf O O O O O O Hf O O Hf Hf O O Hf O Hf O O O O O O Hf Hf Hf O Hf O Hf Hf O Hf O O O O Hf O O O Hf Hf O O Hf O O O Hf O O Hf O O O Hf O O O Sr Sr O Li O Sr O Sr Li O O Li Li O", "tags": "11101001111001111000000001101101110011010000100011111010011010010000101122212222121121212211212111112211211111222112112211221221122212111222122111111111111111", "positions_angstrom": [[0.566, 6.055, 15.084], [9.777, 7.598, 10.031], [5.988, 6.168, 9.117], [5.727, 4.44, 7.337], [5.594, 8.113, 11.363], [9.86, 3.636, 5.937], [4.069, 10.345, 7.676], [9.31, 6.198, 10.622], [10.046, 2.228, 11.834], [6.821, 3.724, 9.634], [6.686, 7.068, 11.729], [3.89, 1.062, 5.333], [5.192, 7.603, 6.121], [2.714, 0.666, 14.224], [1.241, 4.883, 10.358], [3.188, 5.847, 9.158], [1.62, 6.164, 9.334], [2.062, 2.992, 5.686], [9.553, 6.292, 6.095], [6.739, 4.906, 8.494], [4.602, 10.347, 6.13], [10.162, 10.208, 6.563], [0.714, 2.523, 7.873], [4.682, 3.587, 5.249], [3.867, 2.398, 7.592], [8.271, 8.258, 16.668], [5.394, 1.823, 11.959], [0.279, 1.008, 5.766], [8.953, 2.466, 8.774], [6.824, 10.461, 9.542], [3.622, 2.554, 5.972], [1.033, 7.517, 10.041], [3.221, 1.85, 15.208], [7.66, 8.662, 15.197], [6.201, 0.14, 6.298], [4.479, 6.776, 8.965], [1.814, 6.572, 14.129], [0.256, 1.5, 10.459], [4.22, 1.172, 8.618], [3.47, 1.26, 10.046], [7.399, 4.626, 5.361], [4.439, 8.884, 5.423], [8.222, 4.952, 7.808], [5.248, 6.187, 5.327], [5.816, 1.064, 8.918], [1.017, 6.368, 7.803], [5.783, 4.693, 5.744], [9.318, 7.638, 8.431], [2.08, 5.39, 12.968], [1.837, 4.272, 11.816], [4.903, 8.649, 12.746], [3.875, 1.887, 11.577], [9.434, 1.186, 12.833], [8.778, 4.847, 6.262], [6.248, 9.522, 10.707], [7.301, 9.563, 6.801], [8.658, 9.953, 6.022], [0.643, 3.297, 12.375], [1.399, 7.956, 13.482], [10.303, 7.266, 7.187], [7.731, 1.034, 10.407], [10.142, 0.188, 8.117], [4.367, 7.405, 7.492], [7.911, 2.613, 10.005], [7.586, 9.566, 8.403], [0.325, 8.695, 6.533], [10.347, 1.604, 8.884], [0.586, 2.57, 6.258], [8.848, 3.207, 11.217], [6.732, 8.081, 6.398], [9.488, 8.816, 11.006], [4.43, 7.798, 10.231], [8.664, 9.515, 20.736], [5.164, 6.792, 20.936], [1.665, 8.266, 22.322], [3.487, 9.824, 14.813], [3.406, 1.871, 22.745], [10.411, 0.43, 21.215], [5.158, 4.263, 20.739], [10.411, 5.679, 21.222], [6.826, 8.137, 18.708], [5.167, 8.266, 22.326], [3.404, 5.432, 19.094], [9.032, 2.864, 16.924], [6.912, 0.428, 21.223], [3.406, 8.144, 18.804], [6.91, 1.868, 22.75], [4.932, 0.361, 17.164], [10.414, 9.562, 22.689], [1.662, 6.792, 20.934], [6.93, 5.495, 19.068], [8.66, 4.067, 18.507], [1.661, 1.542, 20.93], [6.464, 9.784, 15.061], [8.658, 3.015, 22.326], [1.594, 9.213, 18.614], [1.538, 0.111, 17.144], [3.28, 6.814, 14.992], [4.796, 8.366, 14.716], [3.637, 2.937, 18.368], [1.659, 3.014, 22.323], [6.918, 9.562, 22.699], [8.953, 0.168, 17.009], [2.984, 0.93, 12.605], [3.414, 7.122, 22.745], [5.008, 8.037, 16.847], [3.296, 0.168, 19.091], [5.236, 4.181, 18.682], [10.385, 1.501, 17.59], [3.411, 6.714, 17.355], [10.411, 1.867, 22.746], [3.412, 5.679, 21.22], [8.663, 6.793, 20.935], [3.193, 1.32, 17.216], [1.685, 3.996, 18.662], [8.661, 1.545, 20.933], [0.094, 6.522, 17.148], [0.024, 5.394, 18.925], [3.416, 9.564, 22.697], [10.416, 7.12, 22.75], [10.391, 0.106, 19.144], [8.584, 9.388, 18.54], [5.17, 9.513, 20.74], [5.162, 1.541, 20.936], [5.174, 5.457, 17.1], [8.665, 8.266, 22.323], [6.912, 5.678, 21.224], [1.827, 5.301, 17.118], [1.699, 7.883, 16.944], [3.412, 0.428, 21.22], [6.902, 4.31, 22.7], [1.668, 9.513, 20.736], [1.477, 2.69, 17.065], [5.158, 3.016, 22.325], [6.921, 0.119, 19.048], [10.263, 8.097, 18.495], [5.13, 9.45, 18.585], [8.653, 4.265, 20.742], [6.916, 7.118, 22.751], [1.659, 4.263, 20.74], [6.854, 6.728, 17.298], [10.404, 4.31, 22.696], [3.407, 4.313, 22.697], [1.179, 0.23, 14.269], [8.706, 6.873, 12.823], [6.997, 1.425, 16.653], [8.653, 5.667, 17.112], [9.909, 0.044, 14.23], [6.822, 3.058, 18.382], [7.081, 0.258, 12.727], [8.753, 9.014, 14.098], [1.161, 9.582, 11.808], [1.621, 9.081, 15.202], [6.761, 7.266, 14.985], [10.393, 2.882, 19.079], [1.619, 3.963, 15.639], [9.782, 4.603, 10.156], [3.155, 3.38, 11.57]]}, "structure_after_r2SCAN": {"cell_angstrom": [10.5, 10.5, 28.0], "elements": "O Si O O Si O O O Si O O O Si Si O O Si O O Si Si Si O O O O O O O Si Si O O Si O Si Si O Si O O O O O O O Si O O Si O Si O Si O Si O O O Si O O O Si O O Si Si O O O O O O Hf O O Hf O Hf O Hf O O Hf O O O O O O Hf O O Hf Hf O O Hf O Hf O O O O O O Hf Hf Hf O Hf O Hf Hf O Hf O O O O Hf O O O Hf Hf O O Hf O O O Hf O O Hf O O O Hf O O O Sr Sr O Li O Sr O Sr Li O O Li Li O", "tags": "11101001111001111000000001101101110011010000100011111010011010010000101122212222121121212211212111112211211111222112112211221221122212111222122111111111111111", "positions_angstrom": [[0.063, 6.137, 14.744], [9.792, 7.659, 10.023], [5.987, 6.167, 9.123], [5.727, 4.44, 7.337], [5.487, 8.189, 11.35], [9.86, 3.636, 5.937], [4.069, 10.345, 7.676], [9.28, 6.294, 10.649], [9.945, 2.3, 11.814], [6.789, 3.706, 9.592], [6.559, 7.16, 11.797], [3.89, 1.062, 5.333], [5.192, 7.603, 6.121], [2.403, 0.805, 14.014], [1.136, 4.873, 10.256], [3.189, 5.841, 9.176], [1.615, 6.162, 9.314], [2.062, 2.992, 5.686], [9.553, 6.292, 6.095], [6.739, 4.906, 8.494], [4.602, 10.347, 6.13], [10.162, 10.208, 6.563], [0.714, 2.523, 7.873], [4.682, 3.587, 5.249], [3.867, 2.398, 7.592], [7.968, 8.34, 16.491], [5.292, 2.002, 11.874], [0.279, 1.008, 5.766], [8.918, 2.405, 8.693], [6.827, 10.468, 9.543], [3.622, 2.554, 5.972], [1.044, 7.52, 10.013], [2.786, 2.004, 15.012], [7.268, 8.804, 15.068], [6.201, 0.14, 6.298], [4.479, 6.776, 8.965], [1.39, 6.687, 13.928], [0.199, 1.521, 10.474], [4.22, 1.172, 8.618], [3.411, 1.307, 9.997], [7.399, 4.626, 5.361], [4.439, 8.884, 5.423], [8.222, 4.952, 7.808], [5.248, 6.187, 5.327], [5.809, 1.065, 8.915], [1.017, 6.368, 7.803], [5.783, 4.693, 5.744], [9.318, 7.638, 8.431], [1.858, 5.534, 12.806], [1.703, 4.331, 11.742], [4.608, 8.75, 12.604], [3.777, 2.021, 11.493], [9.139, 1.413, 12.816], [8.778, 4.847, 6.262], [6.204, 9.572, 10.712], [7.301, 9.563, 6.801], [8.658, 9.953, 6.022], [0.574, 3.325, 12.365], [0.967, 8.057, 13.253], [10.303, 7.266, 7.187], [7.708, 1.06, 10.402], [10.142, 0.188, 8.117], [4.367, 7.405, 7.492], [7.903, 2.614, 9.935], [7.586, 9.566, 8.403], [0.325, 8.695, 6.533], [10.347, 1.604, 8.884], [0.586, 2.57, 6.258], [8.85, 3.304, 11.074], [6.732, 8.081, 6.398], [9.546, 8.949, 10.898], [4.392, 7.858, 10.159], [8.031, 9.763, 20.482], [4.532, 7.04, 20.681], [1.033, 8.515, 22.067], [3.115, 9.949, 14.62], [2.774, 2.119, 22.491], [9.778, 0.678, 20.961], [4.525, 4.511, 20.485], [9.779, 5.927, 20.968], [6.275, 8.396, 18.404], [4.534, 8.514, 22.072], [2.774, 5.683, 18.841], [8.402, 3.08, 16.665], [6.28, 0.676, 20.968], [2.779, 8.402, 18.547], [6.278, 2.116, 22.496], [4.315, 0.59, 16.946], [9.782, 9.81, 22.434], [1.03, 7.04, 20.679], [6.301, 5.728, 18.828], [8.032, 4.27, 18.263], [1.028, 1.791, 20.675], [6.067, 9.918, 14.97], [8.026, 3.263, 22.072], [0.995, 9.482, 18.361], [0.93, 0.366, 16.863], [2.781, 6.998, 14.853], [4.391, 8.483, 14.574], [2.982, 3.196, 18.16], [1.026, 3.262, 22.068], [6.285, 9.81, 22.444], [8.336, 0.372, 16.765], [2.885, 1.045, 12.462], [2.781, 7.37, 22.491], [4.434, 8.24, 16.666], [2.658, 0.422, 18.836], [4.597, 4.412, 18.437], [9.767, 1.742, 17.312], [2.77, 6.946, 17.13], [9.778, 2.115, 22.492], [2.78, 5.927, 20.966], [8.031, 7.041, 20.68], [2.575, 1.577, 17.006], [1.048, 4.248, 18.406], [8.029, 1.793, 20.679], [-0.608, 6.847, 17.01], [-0.651, 5.654, 18.713], [2.784, 9.812, 22.442], [9.783, 7.368, 22.495], [9.779, 0.374, 18.882], [8.002, 9.635, 18.321], [4.537, 9.761, 20.486], [4.53, 1.789, 20.682], [4.552, 5.69, 16.865], [8.033, 8.514, 22.069], [6.279, 5.926, 20.969], [1.125, 5.596, 16.923], [1.046, 8.143, 16.686], [2.779, 0.677, 20.965], [6.269, 4.558, 22.446], [1.036, 9.762, 20.481], [0.856, 2.952, 16.778], [4.526, 3.264, 22.07], [6.313, 0.359, 18.797], [9.702, 8.337, 18.402], [4.536, 9.686, 18.335], [8.02, 4.513, 20.488], [6.283, 7.366, 22.496], [1.026, 4.511, 20.485], [6.26, 6.908, 17.083], [9.771, 4.558, 22.442], [2.775, 4.562, 22.443], [0.898, 0.318, 13.85], [8.674, 6.995, 12.811], [6.372, 1.642, 16.403], [8.038, 5.817, 16.866], [9.651, 0.007, 13.861], [6.179, 3.299, 18.117], [6.868, 0.451, 12.712], [8.344, 9.14, 13.949], [1.321, 9.612, 11.53], [1.218, 9.212, 14.932], [6.308, 7.434, 14.902], [9.774, 3.124, 18.807], [0.651, 4.367, 15.433], [9.668, 4.718, 10.032], [3.058, 3.502, 11.489]]}, "run_times": ["melt and quench of 2 cells with the learned potential PET-MAD, 64 runs (158 atoms): 2,682 to 5,552 s each on 4 vCPUs (AMD EPYC, Intel Xeon).", "r²SCAN relaxation, 128 runs (158 atoms): 75 to 1,528 s each on 16 vCPUs (AMD EPYC, Intel Xeon).", "HSE06 single point, 4 runs (158 atoms): 374 to 922 s each on 16 vCPUs (AMD EPYC, Intel Xeon)."]}